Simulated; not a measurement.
{"formula": "Ba3Pd2Ge4", "space_group": "C2/m", "property": "orbital make-up of the electronic states", "method": {"name": "r²SCAN, with Löwdin's projections of the states", "program": "our DFT code", "known_error": "In our tests on 61 crystals, our DFT code and VASP agreed within 0.05 eV on a centre and 1 point on a share nine times in ten, but another choice of orbitals often changes a share by 10 to 60% of itself, and typically moves a centre by 0.1 eV, or by 0.3 for an early metal's d and 0.7 for a metal's p."}, "notes": ["Our DFT code projects the states on free atoms' orbitals, made orthogonal by Löwdin's method, and our own script averages over energy, so counts and shares are approximate.", "A shell's centre is the mean energy of the middle 80% of its filled states, over all its element's atoms, and its marks are the means around their 10% and 90% points. Its count includes its share of the bonds, so a formally empty shell has one too.", "Energies are from the Fermi level, and states are counted down to −12 eV, or −17 for Ba 5p, Ge 4s and Ge 4p. A shell may have gaps between its marks, so its centre is a mean and needn't be a level. Weight in a distant band can pull a mark far out, and the centre too.", "Densities of states are of both spins, and are converged to about 5%, except beside narrow peaks and in dips. Those at the Fermi level are averaged over about 0.1 eV, so beside a steep edge they take in its tail.", "The rest of the states lies in shells that aren't named, such as most elements' outer s, or in no orbital, as between the atoms. Most metals' empty p shells aren't projected on, so their neighbours' counts and shares take in part of that weight.", "The empty d shell of Ba is projected on for the shares, and not for the counts.", "The d shell of Ba is wide enough to take in part of the neighbours' states, so its weight at the Fermi level can be too high.", "These states are calculated without spin–orbit coupling, which would split Ba 5p."], "structure": {"cell": {"a": 12.677, "b": 4.228, "c": 9.166, "beta": 95.3}, "sites": [["Ba", "2a", 0, 0, 0], ["Ba", "4i", 0.3277, 0, 0.336], ["Pd", "4i", 0.3936, 0, 0.7226], ["Ge", "4i", 0.0491, 0, 0.3865], ["Ge", "4i", 0.2772, 0, 0.9344]], "relaxed_in": "r²SCAN", "starting_structure": "a calculated one from the Alexandria database"}, "values": {"filled_shells": {"Ba 5p": {"electrons_per_atom": 6.0, "centre_eV": -13.66, "lower_mark_eV": -13.9, "upper_mark_eV": -13.1}, "Pd 4d": {"electrons_per_atom": 9.4, "centre_eV": -3.08, "lower_mark_eV": -4.0, "upper_mark_eV": -1.9}, "Ge 4s": {"electrons_per_atom": 1.6, "centre_eV": -8.33, "lower_mark_eV": -10.1, "upper_mark_eV": -3.9}, "Ge 4p": {"electrons_per_atom": 3.2, "centre_eV": -2.3, "lower_mark_eV": -6.4, "upper_mark_eV": -0.4}}, "states_at_the_fermi_level_per_eV_per_atom": 0.41, "mean_states_per_eV_per_atom_in_ranges_from_the_fermi_level": {"−1.5 to 0 eV": 0.58, "−0.3 to 0 eV": 0.5, "0 to 0.3 eV": 0.58, "0 to 1.5 eV": 0.48}, "shares_at_the_fermi_level_percent": {"Ge 4p": 49, "Ba 5d": 27, "Pd 4d": 13, "Ge 4s": 3, "the rest": 8}, "states_at_the_fermi_level_per_eV_per_atom_of_its_element": {"Ba 5d": 0.33, "Pd 4d": 0.24, "Ge 4s": 0.031, "Ge 4p": 0.45}}, "ground_state": {"method": "r²SCAN", "program": "our DFT code", "energy_above_hull_meV_per_atom": 40, "magnetic_order": "none"}, "notes_on_the_results": {"notes": ["Within 1.5 eV of the Fermi level the density of states, per eV and atom and averaged over about 0.1 eV, is highest (0.75) at −1.20 eV. It stays above half of that from −2.28 to +0.53 eV, which reaches beyond those 1.5 eV. Within 1.5 eV of the Fermi level it is lowest (0.25) at +0.70 eV."]}, "run_times": {"this_property": ["Our DFT code, r²SCAN single point with density of states, 2 runs (9 atoms, 324 k-points, 2,048-point k-mesh for the density of states): 60 to 69 s each on 16 vCPUs (AMD EPYC).", "Of these, the runs added for the analysis of the shells (methods run: r²SCAN) used 16 vCPU-minutes.", "Of these, the runs added for the analysis of the Fermi level (methods run: r²SCAN) used 18 vCPU-minutes.", "A calculation may also rest on runs that weren't added for it."]}}